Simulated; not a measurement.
{"formula": "Bi2MnTe4", "space_group": "R-3m", "property": "the elastic constants, and the bulk, shear and Young's moduli", "method": {"name": "small strains, starting from the crystal as relaxed in r²SCAN", "program": "VASP 6.6.1", "run_in": "r²SCAN", "as_run": ["VASP strained the relaxed crystal, in r²SCAN."], "by_quantity": ["bulk modulus: r²SCAN, Hill's mean"], "in_general": "The cell is strained slightly along each independent direction, its atoms are relaxed, and the elastic constants are read from the stresses, in the ground state's own method and magnetic order. The moduli are Hill's means for a dense polycrystal at 0 K. They say how a perfect crystal gives at first, and nothing of when it yields or breaks. Our DFT code, VASP or ABINIT gives the forces and stresses, and our own scripts fit the constants to them. Outside our DFT code they also relax the atoms, and they correct VASP's stress for its cutoff."}, "notes": ["VASP strained the relaxed crystal, in r²SCAN."], "structure": {"cell": {"a": 4.338, "c": 42.774}, "sites": [["Bi", "6c", 0, 0, 0.42], ["Mn", "3a", 0, 0, 0], ["Te", "6c", 0, 0, 0.127], ["Te", "6c", 0, 0, 0.2969]], "relaxed_in": "r²SCAN", "starting_structure": "a measured one from the Crystallography Open Database"}, "values": {"bulk_modulus_in_GPa": 23, "shear_modulus_in_GPa": 14, "Young's_modulus_in_GPa": 34}, "notes_on_the_results": {"notes": ["Elastic constants in GPa (atoms relaxed under strains of about 1%, x along a and y in the plane of a and b): C₁₁ = 64.0, C₁₂ = 20.9, C₁₃ = 12.0, C₃₃ = 23.1, C₄₄ = 9.7, C₁₄ = 3.1.", "A polycrystal, by Hill's mean: bulk modulus 23.4 GPa, shear modulus 13.7 GPa, Young's modulus 34.5 GPa, Poisson's ratio 0.25."]}, "run_times": {"this_calculation": ["The learned potential PET-OMat, finite-difference Hessian to precondition DFT's relaxation, 5 runs (7 atoms): 11 to 12 s each on 4 vCPUs (AMD EPYC), summing to 57 s.", "VASP, r²SCAN relaxation in a fixed cell for the elastic constants, 5 runs (7 atoms, 100 k-points, spin-polarised): from 8.5 min to 12 min (both of those: 3 steps) on 16 vCPUs, summing to 51 min.", "Together these used 14 vCPU-hours."]}}